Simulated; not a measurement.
{"formula": "Ag2Co2NpS6", "space_group": "C2/m", "property": "refractive index and optical absorption", "method": {"name": "r²SCAN by independent particles, moved to HSE06's gap, without excitons, local fields, phonons or spin–orbit coupling", "program": "dft", "known_error": "In our test on pyrite, in which so large a shift was set by d levels, this method put the edge of absorption over 1 eV too high."}, "notes": ["Spin–orbit coupling, which is left out, splits a partly filled f shell, and may change the gap and this spectrum markedly.", "The onsets share the error of HSE06's gap. We have no test on such magnets, and in our tests on four magnetic dioxides of actinides HSE06 missed the measured gap by 0.3 eV on average.", "Coordinates of k are in the reciprocal axes of the conventional cell.", "The remaining notes are on the crystal's structure and ground state.", "A partly filled 5f shell has several states in r²SCAN, and a calculation can end in one that is up to 0.1 eV per atom above the lowest, with another gap and another ranking of the magnetic orders.", "The ground state's moments on neptunium are the spins alone, without the orbital moments that spin–orbit coupling brings. The real moments on neptunium, and their order, may be quite different, or they may vanish.", "r²SCAN puts the filled 5f levels of neptunium too high and the empty ones too low, so the real gap may be much wider than r²SCAN's.", "r²SCAN can choose the wrong magnetic order, or give one to a crystal that really has none."], "caution": "Some of these results are doubtful; see the notes after them.", "values": {"refractive_index_at_long_wavelengths": 3.49, "electronic_permittivity": 12.2, "refractive_index_at_589_nm": 4.27, "refractive_index_at_589_nm_by_polarisation": {"nearly perpendicular to the ab plane": 3.67, "along b": 4.35, "at 5° from a": 4.74}, "birefringence_at_long_wavelengths": 0.53, "birefringence_at_589_nm": 1.074, "abbe_number": null, "onset_of_direct_absorption_at_1_per_μm_eV": 1.62, "onset_above_band_gap_eV": 0.54, "onset_of_direct_absorption_at_10_per_μm_eV": 1.77, "direct_absorption_at_589_nm_per_μm": 20, "efficiency_of_an_ideal_solar_cell_0.5_μm_thick_by_direct_absorption_percent": 18.1}, "structure": {"cell": {"a": 5.953, "b": 10.414, "c": 6.67, "beta": 105.06}, "sites": [["Ag", "4g", 0, 0.1419, 0], ["Co", "4h", 0, 0.333, 0.5], ["Np", "2c", 0, 0, 0.5], ["S", "4i", 0.322, 0, 0.2889], ["S", "8j", 0.2499, 0.1926, 0.7103]], "relaxed_in": "r²SCAN", "starting_structure": "a calculated one from the Alexandria database"}, "ground_state": {"method": "r²SCAN", "program": "dft", "energy_above_hull_meV_per_atom": 89, "magnetic_order": "ferromagnetic", "kind_of_order_is_decided_in_this_method": false}, "notes_on_the_results": {"notes": ["The shift to HSE06's gap, of 1.00 eV, is probably set by d or f levels. It would then be false for the other transitions, and this spectrum far from the real one.", "Every transition is moved up by 1.00 eV, which makes the least direct gap 1.57 eV, as in HSE06. The band gap in HSE06 is 1.09 eV, and without a phonon or the flip of a spin nothing is absorbed between the two.", "The transition across r²SCAN's least direct gap, at the zone-boundary point k = (0.5, 0.5, −0.5), is forbidden or nearly so: its Kane energy 2|p|²/m is under 0.01 eV. The first transition at that point whose mean Kane energy is 1 eV or more lies 1.98 eV higher.", "Some polarisation reaches 1 per μm at 1.60 eV, and at 1.72 eV all of them do, a spread of 0.12 eV. The first polarisation lies along b and the last at 4° from c, 90° apart.", "Up to 9 eV, the mean ε₂, smoothed by 0.1 eV, has a peak of 15 at 3.2 eV.", "Light of 589 nm lies above the direct gap, so the index there is the real part of a complex one, which we haven't tested and which can change fast with the wavelength. The mean index doesn't rise from 656 nm to 486, where it is 4.16 and 3.99, so it has no Abbe number.", "Sunlight (AM1.5G) offers 44.4 mA/cm² above the band gap of 1.09 eV, of which a film 500 nm thick on a mirror, with no reflection at its front, absorbs 25.1 by direct transitions. With only the radiative loss of a perfect absorber with that gap, a film's efficiency would be 18.1%. That is as uncertain as the absorption near the edge.", "The shift exceeds the gap that it corrects, so the strength of the absorption near the edge is uncertain. Where that absorption is strong, the index is uncertain too, even at long wavelengths. In a magnet one shift for all transitions is crude, and those within an ion's own shell, which colour many such crystals, are missing. With Np, spin–orbit coupling could lower the edge by anything from almost nothing to about 1.2 eV, and no value from this spectrum is corrected for that. If p, d or f levels of Np form a band edge, spin–orbit coupling mixes them, which can brighten a weak or forbidden transition, though not one that parity forbids, and can shrink the spread between polarisations. r²SCAN misplaces the f levels of Np, so the transitions from or to them are unreliable.", "If this gap lies between the filled and the empty d levels of Co, HSE06 may overstate it, since in pyrite it sets such levels over 1 eV farther apart than GW does (Zhang and Jiang, 2021, Front. Chem. 9, 747972). The onsets would then be too high, and the index too low.", "The remaining notes are on the crystal's structure and ground state.", "The magnetic order is undecided, since the lowest states are too close to rank with confidence.", "The gap depends on the order: in r²SCAN and on the same k-points, another state, with opposed spins and no net moment, has a gap that is 0.13 eV wider."]}, "run_times": {"this_property": ["HSE06 single point with band energies, 2 runs (11 atoms, 36 k-points, bands at 6 k-points, spin-polarised): 3.3 to 6.6 min each on 16 vCPUs (Intel Xeon).", "PBEsol+U single point, 2 runs (11 atoms, 18 k-points, spin-polarised): 18 to 22 s each on 4 vCPUs (Intel Xeon).", "PBEsol+U search for the lowest filling of the orbitals (11 atoms, 18 k-points, spin-polarised, light settings): 2.1 min on 4 vCPUs (Intel Xeon).", "r²SCAN single point with independent-particle optics, 2 runs (11 atoms, 240 k-points, spin-polarised): 51 s (1 k-point for the optics, 38 empty bands) and 17 min (62 empty bands, k·p interpolation between the k-points) on 16 vCPUs (Intel Xeon).", "Together these used 7.6 vCPU-hours."]}}